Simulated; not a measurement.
{"formula": "Rh3PtSn4", "space_group": "Pm", "property": "optical response and colour of a metal", "method": {"name": "r²SCAN", "program": "dft", "known_error": "In our tests on 21 metals, its reflectance near 633 nm missed the measured one by 4 percentage points in the median, but by 19 to 28 in copper, TiN and AuAl₂, and in an earlier test by 38 in VN."}, "notes": ["The spectrum is that of independent particles, without local fields or spin–orbit coupling. The free electrons' damping isn't calculated, but taken as 0.1 eV. The transitions between bands are smeared by 0.1 eV, and their lifetimes, which would smooth peaks and dips, are left out.", "A reflectance is a flat surface's at normal incidence, and the colour is that of its mirror reflection in daylight. They and ε are means over polarisations. The film is free-standing and has that mean ε, and the sunlight is AM1.5G. The sphere is far smaller than the wavelength, and a value for a range is a mean over photon energy.", "The lowest plasmon is taken as the first energy at which ε₁ rises through zero with an ε₂ under 2, or under 5 if that zero is sharp. The strongest peak of energy loss can lie far higher. Over 8 eV ε₁ often grazes zero, so the plasmon can be many eV wide, and another zero could have counted. Its energy hasn't been tested against measurement."], "structure": {"cell": {"a": 5.746, "b": 3.975, "c": 6.667, "beta": 90.17}, "sites": [["Rh", "1a", 0, 0, 0], ["Rh", "1a", 0.4993, 0, 0.0609], ["Rh", "1b", 0.0119, 0.5, 0.5654], ["Pt", "1b", 0.515, 0.5, 0.5042], ["Sn", "1a", 0.2921, 0, 0.6985], ["Sn", "1a", 0.8029, 0, 0.3651], ["Sn", "1b", 0.2167, 0.5, 0.1909], ["Sn", "1b", 0.7205, 0.5, 0.8786]], "relaxed_in": "r²SCAN", "starting_structure": "a guess, made by putting other elements into another crystal's structure, and relaxing or resizing it with learned potentials"}, "values": {"unscreened_plasma_energy_of_free_electrons_eV": 5.08, "least_unscreened_plasma_energy_over_polarisations_eV": 3.28, "polarisation_of_plasmon_and_onset": "in the direction in which the crystal conducts best", "lowest_plasmon_eV": 15.67, "interband_onset_eV": null, "reflectance_percent": {"450 nm": 48, "550 nm": 54, "633 nm": 57, "650 nm": 57}, "permittivity_at_633_nm": {"ε1": -2.7, "ε2": 19}, "interband_ε2": {"0.5 eV": 15, "0.75 eV": 16, "1 eV": 33, "1.25 eV": 31, "1.5 eV": 20, "2 eV": 18, "3 eV": 11, "5 eV": 11}, "plasmonic_quality_−ε1/ε2_at_633_nm": 0.15, "colour_CIELAB": {"L*": 79, "a*": 0, "b*": 6, "C*": 6}, "sunlight_absorbed_by_an_opaque_piece_percent": 43, "daylight_through_a_10_nm_film_percent": 30, "width_of_hyperbolic_range_eV": 0.0, "absorption_of_a_small_sphere_in_water_um2_per_um3": {"400 to 700 nm": 17, "700 to 1350 nm": 4.7}, "mean_interband_ε2_from_800_to_2500_nm": 24}, "ground_state": {"method": "r²SCAN", "program": "dft", "energy_above_hull_meV_per_atom": 0, "magnetic_order": "none"}, "notes_on_the_results": {"notes": ["The free electrons' plasma energy is 5.08 eV (6.1 along b, 5.4 along c and 3.3 along a). The plasmon is given for light polarised in the direction in which the crystal conducts best. That polarisation's ε₁ first rises through zero at 0.86 eV, but with an ε₂ of 39 that is too damped to count as a plasmon. The lowest zero that is sharp, or has little loss, is the plasmon at 15.67 eV.", "Up to 8 eV, the mean ε₂ of the transitions between bands has a local peak of 37 at 1.1 eV. For light polarised in the direction in which the crystal conducts best, the ε₂ of the transitions between bands is already over 1 at 0.3 eV, the lowest energy that is looked at, so no onset is given. A clear window, in which it stays under 1 just above the plasmon, is looked for only where the plasmon lies under 5 eV.", "At 633 nm, by axis, ε is −11 + 16i along b, −7.5 + 27i along c and 10 + 13i along a. Depending on the polarisation, the reflectance runs from 41 to 67%, a contrast of 25 points by the unrounded values.", "The absorption of a small sphere of it in water has no strong, clear peak between 0.5 and 5 eV, but rises to 48 μm² per μm³ by 5 eV. The sphere's plasmon needs ε₁ near −3.5 and a small ε₂.", "From 0.77 eV to 3.36 eV, ε₁ is negative for one polarisation and positive for another, and that is the widest of several such stretches. But to count as hyperbolic it has to be larger in size than ε₂ in both, and no such range is 0.05 eV wide. Within that stretch it comes nearest at 1.56 eV, where ε is −21 + 24i along b and 9.7 + 11i along a."]}, "run_times": {"this_property": ["r²SCAN single point with independent-particle optics (8 atoms, 400 k-points, 200-point k-mesh for the optics, 129 bands, k·p interpolation between the k-points): 2.3 min on 4 vCPUs (AMD EPYC)."]}}